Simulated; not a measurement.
{"formula": "Ba2AuI", "space_group": "R3m", "property": "relaxed structure and formation energy", "method": {"name": "r²SCAN+rVV10", "program": "dft"}, "notes": ["A learned potential took the relaxation's first steps, and DFT finished it. No distortion of lower symmetry was looked for, except any that an order of spins or orbitals brings, so the crystal may be unstable against one.", "The values with spin–orbit coupling rest on a further run, with no atom moved. All the others leave it out.", "The hull is built from a list of measured and predicted phases of these elements, in the same method. Most of those were relaxed by a learned potential and then loosely by DFT, which in a few left the potential's cell as it was.", "In our tests the cohesive energies of 22 transition metals missed by 0.4 eV per atom on average, and a compound carries its elements' errors in proportion.", "A label such as Ba1 counts that element's sites, in the structure's order.", "The formation energy is relative to bcc Ba, fcc Au and solid I₂."], "caution": "Some of these results are doubtful; see the notes after them.", "structure": {"cell": {"a": 4.642, "c": 26.391}, "sites": [["Ba", "3a", 0, 0, 0], ["Ba", "3a", 0, 0, 0.1952], ["Au", "3a", 0, 0, 0.5968], ["I", "3a", 0, 0, 0.7658]], "relaxed_in": "r²SCAN+rVV10", "before_relaxation": {"source": "a calculated one from the Alexandria database", "space_group": "R3m", "cell": {"a": 4.751, "c": 26.749}, "sites": [["Ba", "3a", 0, 0, 0], ["Ba", "3a", 0, 0, 0.1962], ["Au", "3a", 0, 0, 0.5974], ["I", "3a", 0, 0, 0.7666]]}}, "values": {"formation_energy_eV_per_atom": -1.196, "energy_above_hull_meV_per_atom": 12, "cohesive_energy_eV_per_atom": 3.63, "band_gap_eV": 0.0, "states_at_fermi_level_per_eV_per_atom": 0.17, "unenhanced_sommerfeld_coefficient_mJ_per_K2_per_mol_of_atoms": 0.4, "density_g_per_cm3": 6.05, "volume_Å3_per_atom": 41.05, "magnetic_order": "none", "formation_energy_with_spin_orbit_eV_per_atom": -1.194, "band_gap_with_spin_orbit_eV": 0.0, "states_at_fermi_level_with_spin_orbit_per_eV_per_atom": 0.13, "dimensions_of_bonding": 3, "is_polar": true, "nearest_neighbours_Å": {"Ba–Au": 3.23, "Ba–I": 3.69}, "neighbours": {"Ba1": "3 Au at 3.25 Å and 3 I at 3.75 Å", "Ba2": "3 Au at 3.23 Å and 3 I at 3.69 Å", "Au": "6 Ba (3 at 3.23 and 3 at 3.25 Å) [octahedron]", "I": "6 Ba (3 at 3.69 and 3 at 3.75 Å) [IBa₆ trigonal prism]"}, "lowest_mixture_of_other_formulas": [{"formula": "Ba3AuI2", "space_group": "C2/m", "share_of_atoms": 0.75, "formation_energy_eV_per_atom": -1.323, "structure_is_from": "Alexandria"}, {"formula": "BaAu", "space_group": "Pnma", "share_of_atoms": 0.25, "formation_energy_eV_per_atom": -0.756, "structure_is_from": "the Materials Project"}], "energy_above_that_mixture_meV_per_atom": -15}, "notes_on_the_results": {"notes": ["The states at the Fermi level are averaged over about 0.1 eV. Its bands overlap so little that this average may be what gives it most of them, so they and the Sommerfeld coefficient are only rough.", "Through its 3 I, each Ba shares a face with 1 Ba, and corners with 12 Ba (Ba–I–Ba 77 to 138°). That count leaves out Au.", "The crystal lies 12 meV per atom above another structure of this formula, one from OQMD in space group R-3m. That structure has a formation energy of −1.208 eV per atom and 40.9 Å³ per atom, and is listed with 4 atoms in its primitive cell. On its own mesh of k-points, that structure's gap is 0.2 eV in r²SCAN+rVV10 (a full calculation, which looks between those k-points, may find it up to 1 eV narrower, or closed).", "No lower state came from starting with parallel or opposed spins.", "It has no gap, as the valence and conduction bands overlap, by at least 0.16 eV.", "With spin–orbit coupling any gap is at most 0.04 eV.", "Its bands, in r²SCAN+rVV10, touch or overlap only slightly, and that functional can close a real gap."], "on_the_method": {"known_error": "On compounds with a large volume per atom in our tests, it missed measured formation enthalpies by 0.06 eV per atom and volumes by 1.7% on average. Its competing phases and elements may have used any of our builds. Put on one zero, their energies agreed within 0.13 meV per atom in nine of ten, but about one magnetic run in fifty ended in another state."}}, "run_times": {"relaxation_and_ground_state": ["The learned potential PET-MAD, first guess at the structure, which DFT may not use (4 atoms): 10 s on 4 vCPUs (AMD EPYC).", "r²SCAN+rVV10 single point, 16 runs: from 6 s (4 atoms, 81 k-points, light settings) to 62 s (8 atoms, 50 k-points, spin-polarised, light settings) on 4 vCPUs (Intel Xeon), summing to 5.1 min.", "r²SCAN+rVV10 single point (16 atoms, 64 k-points, spin-polarised, light settings): 48 s on 16 vCPUs (Intel Xeon).", "r²SCAN+rVV10 relaxation, 3 runs (4 atoms): from 16 s (108 k-points, 6 steps) to 26 s (256 k-points, 4 steps) on 4 vCPUs (Intel Xeon), summing to 63 s.", "r²SCAN+rVV10 single point with band energies, 3 runs (4 atoms, 196 k-points): from 12 s (bands at 23 k-points) to 22 s (bands at 96 k-points) on 4 vCPUs (Intel Xeon), summing to 47 s.", "r²SCAN+rVV10 single point with band energies (4 atoms, 196 k-points, bands at 526 k-points): 30 s on 16 vCPUs (Intel Xeon).", "r²SCAN+rVV10 single point with density of states (4 atoms, 1,323 k-points): 14 s on 16 vCPUs (Intel Xeon).", "r²SCAN+rVV10+SOC single point with density of states (4 atoms, 1,323 k-points): 78 s on 16 vCPUs (Intel Xeon).", "r²SCAN+rVV10+SOC single point with band energies (4 atoms, 1,323 k-points, bands at 10 k-points): 38 s on 16 vCPUs (Intel Xeon).", "Together these used 84 vCPU-minutes."]}}